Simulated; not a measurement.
{"what": "One Ar atom of 75 eV hits amorphous SiO₂ with 1.4 free OH per nm², along the normal, as an ion from a plasma would", "aimed_at": "a point 0.1 Å from the middle of the widest gap between the top atoms", "series": "Other records change one of the energy, the projectile, the angle, the aim and the surface.", "method": "Born–Oppenheimer dynamics on r²SCAN forces from plane-wave PAW DFT in VASP, at a cutoff of 400 eV, with the PAW files O_GW_new, Si_GW, H_GW and Ar_GW, the Γ point, Gaussian smearing of 0.08 eV and no dipole correction. Our script moved the atoms by velocity Verlet, with a varying time step. The slab was relaxed in r²SCAN, to forces of 0.12 eV/Å, and starts at rest, with no thermal or zero-point motion. The Ar arrives as a neutral atom with 75 eV far from the surface, and stands for an ion that has been neutralised on its way in. The atoms at the slab's back are on weak springs, with friction and a mass of at least 16 daltons, so that they take up the shock as a deep solid would. Atoms over 6.8 Å to the side of the first contact have a weaker friction, which takes up what would have spread sideways, unless the projectile has touched them or they're off their sites. Spin-polarised states are tried as atoms come loose. They're also tried every 70 steps while a bond is broken. From 82 fs on, up to 32 more trials come every four steps while a recoil of B, C, N, O, S, Se, Mo or W that has been torn from its bonds has no moment, or has come back with a high spin (when a lower one is tried), and up to 20 of them every ten steps while a bond is broken and there's no spin. A torn recoil counts as loose. If a trial's state is lower, and the atom or group that gains the moment is loose, that gets the difference back as motion, having been pulled back by too high a state. Otherwise the difference is lost. Whatever comes clear of the slab is taken out of the cell, and its energy is corrected for the rest of its way by calculating it and the slab apart. The run ends 60 fs after the last atom had 1 eV or was on its way out, or at a limit of time or steps. It goes on for up to 510 fs after the hardest collision while a halogen, or a projectile heavier than He, is driven in and most of the energy is potential, since it may then rebound. If a bond has changed, an atom other than H is over 2 Å from its place, or the slab has gained or lost an atom, it's then relaxed with its back held, which is a sudden quench.", "surface": "The slab was cut from a glass that the learned potential PET-MAD-S 1.6 quenched from the melt, and that r²SCAN+rVV10 relaxed to zero stress. Its lower part is held, and the cut bonds there are capped with H or OH. That potential chose which silanols to condense, and annealed the top, and r²SCAN+rVV10 then chose among several forms. This is one patch of 1.5 nm² of one glass, whose sites differ from each other and from other patches'. It has strained small rings, and hollows about 5 Å deep. Its two silanols are a vicinal pair, with no hydrogen bond. One top Si is strongly flattened, and may be unusually reactive. For this impact it was repeated sideways, to 2 times the area. The cell is Si₅₈O₁₁₆H₁₆, over 290 Å², and 10.0 Å thick. Here only 38 atoms count as its back, and the rest are free.", "known_errors": "This is one trajectory, and no yield or mean. The first collision changes smoothly with the aim and the energy, but what leaves and what damage stays can change wholly with a shift of a few tenths of an Å, as a real surface's vibrations would bring. The surface is undamaged, where one under a plasma is soon disordered. The electrons stay in their ground state, so an ion's neutralisation energy and any heating of the electrons are left out. Along the part of its path that lies no more than 1 Å outside the slab, Lindhard and Scharff's formula puts the projectile's loss to them at 5.1 eV (7% of its energy), which is only a rough guide for so slow an atom, and ignores the slab's gap, which should lessen it. The usual cells' sizes and frictions were tested with the learned potential NEP89 and a ZBL repulsion, on 780 impacts of Ar at 25 to 75 eV on 13 surfaces, against cells of about 800 to 1,500 atoms, which for the amorphous ones were wider but no deeper. The projectile's fate was the same in 97%, and the energy that it kept differed by a mean 0.4% of the impact's. Where either cell lost an atom off its top, both lost as many in about 70%. The counts of broken bonds differed by 28% of their mean. This sort of impact hasn't been checked against measurements.", "depths": "Depths count down from the host's top, which is the highest atom of its own elements in the slab at rest, outside any loose molecule, and are negative above that. Bonds are judged by distance.", "first_atoms_near_the_line_of_flight_in_r²SCAN": [{"atom": "O", "depth_Å": 3.37, "off_the_line_by_Å": 0.78, "bonded_to": "2 Si", "its_shortest_bond_Å": 1.63, "Bader_charge_e": -1.62}, {"atom": "Si", "depth_Å": 3.69, "off_the_line_by_Å": 1.48, "bonded_to": "4 O", "its_shortest_bond_Å": 1.63, "Bader_charge_e": 3.24}, {"atom": "O", "depth_Å": 3.6, "off_the_line_by_Å": 1.98, "bonded_to": "2 Si", "its_shortest_bond_Å": 1.64, "Bader_charge_e": -1.62}, {"atom": "O", "depth_Å": 7.25, "off_the_line_by_Å": 0.91, "bonded_to": "2 Si", "its_shortest_bond_Å": 1.58, "Bader_charge_e": -1.62}], "the_hardest_collision": {"about": "The step with the greatest force on the projectile, before anything had left. Its potential energy counts from the slab at rest and the projectile far away, and is a single point in each method on r²SCAN's structures.", "fs": 17.6, "depth_Å": 2.53, "nearest_atom": "O", "distance_Å": 1.42, "r²SCAN_force_eV_per_Å": 37.7, "the_projectile's_kinetic_energy_eV": 49.64, "potential_energy_eV": {"r²SCAN": 18.71, "r²SCAN+rVV10": 18.52, "PBEsol": 17.65, "RPBE": 19.12}, "the_methods'_spread": "1.47 eV, which is 2% of the impact's energy", "potential_energy_in_tests_eV": {"r²SCAN with more k-points": 18.71}}, "starting_structure": {"about": "36 atoms at and beneath the first contact, relaxed in r²SCAN. All places are in Cartesian Å, with x and y from the aim, and z from the host's top. The line of flight crosses x = y = 0 at z = -0.97.", "cell": [[11.864, 12.041, 0.0], [-12.232, 12.041, 0.0], [0.0, 0.0, 24.0]], "r²SCAN_gap_on_these_k-points_eV": 5.86, "atoms": ["H -0.94 3.73 0.15", "O -0.47 4.57 0.00", "O -0.23 -4.98 -0.55", "O -3.79 1.13 -0.69", "O 2.13 -3.19 -1.00", "O 4.51 -1.54 -1.08", "Si 0.83 -4.12 -1.49", "O -2.17 -1.30 -1.60", "O -4.77 -0.93 -1.65", "Si -3.30 -0.11 -1.69", "Si 3.24 -2.29 -1.87", "O -0.17 -3.06 -2.20", "O -0.87 5.41 -2.58", "O 2.44 -1.08 -2.62", "O -2.46 0.89 -2.70", "Si -1.12 -1.89 -2.77", "O 3.92 -3.38 -2.87", "O 5.31 -0.68 -3.35", "O -0.09 -0.77 -3.37", "O 1.20 4.03 -3.39", "O 1.49 1.31 -3.60", "Si 1.44 -0.34 -3.69", "O -4.70 -2.33 -3.82", "O -2.03 -2.50 -3.97", "Si -2.17 1.57 -4.14", "O -0.82 2.46 -4.16", "O -4.54 0.25 -4.20", "Si 0.79 2.66 -4.22", "Si -3.44 -3.11 -4.48", "O -3.44 2.52 -4.55", "O 1.89 -0.82 -5.18", "O -2.15 0.34 -5.19", "O 1.25 2.89 -5.77", "Si 2.72 -0.59 -6.56", "Si -2.39 0.43 -6.78", "O -0.90 0.15 -7.25"]}, "run_times": ["r²SCAN relaxation in VASP, 2 runs (190 atoms): 3,736 to 6,048 s each on 32 vCPUs (Intel Xeon).", "single points of a free atom or molecule in VASP, in several spin states (r²SCAN), 2 runs (1 atoms): 32 to 85 s each on 16 vCPUs (AMD EPYC).", "a leg of a r²SCAN trajectory in VASP, 14 runs (191 atoms): 7,092 to 28,692 s each on 32 vCPUs (AMD EPYC, Intel Xeon).", "single points in VASP (r²SCAN, r²SCAN+rVV10, PBEsol, RPBE), 2 runs (190 to 191 atoms): 674 to 840 s each on 32 vCPUs (AMD EPYC).", "single points of a free atom or molecule in VASP, in several spin states (r²SCAN, r²SCAN+rVV10, PBEsol, RPBE) (1 atoms): 54 s on 16 vCPUs (AMD EPYC).", "r²SCAN single point in VASP, with Bader's charges by critic2 (190 atoms): 335 s on 32 vCPUs (AMD EPYC).", "single point in VASP (r²SCAN), 2 runs (190 to 191 atoms): 725 to 2,655 s each on 32 vCPUs (AMD EPYC, Intel Xeon)."]}